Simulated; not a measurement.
{"formula": "LuBiO4", "space_group": "P2/c", "property": "effective masses", "method": {"name": "r²SCAN without spin–orbit coupling or phonons, as the bare bands' conductivity masses, averaged over each edge's carriers at 300 K", "program": "The DFT code and BoltzTraP2 26.3.1"}, "notes": ["A carrier's mass is the harmonic mean over directions.", "The distance to the next band is the least at one k-point, among the states within 0.1 eV of the edge.", "Spin–orbit coupling on its heavy atoms can change the masses markedly.", "r²SCAN puts lutetium's filled 4f level too high, so it may form the valence top here or mix into it, where a real crystal's doesn't.", "Coordinates of k are in the reciprocal axes of the conventional cell.", "The remaining notes are on the crystal's structure and ground state.", "The ground state's two gaps alone don't show whether spin–orbit coupling has inverted the bands."], "caution": "Some of these results are doubtful; see the notes after them.", "values": {"electron_mass_mₑ": 0.33, "electron_masses_by_direction_mₑ": {"at 2° from a": 0.23, "along b": 0.4, "at 2° from the normal to the ab plane": 0.41}, "electron_density_of_states_mass_mₑ": 0.32, "effective_density_of_conduction_states_at_300_K_per_cm3": 4.6e+18, "conduction_bottom_at": "Γ", "distance_to_the_next_conduction_band_eV": 1.74, "hole_mass_mₑ": 2.9, "hole_masses_by_direction_mₑ": {"at 28° from a": 1.6, "at 28° from the normal to the ab plane": 3.0, "along b": 10}, "hole_density_of_states_mass_mₑ": 5.3, "effective_density_of_valence_states_at_300_K_per_cm3": 3.1e+20, "valence_top_at": "zone-boundary point k = (0, 0.5, 0)", "distance_to_the_next_valence_band_eV": 0.01}, "structure": {"cell": {"a": 5.184, "b": 5.416, "c": 5.404, "beta": 92.51}, "sites": [["Lu", "2e", 0, 0.2408, 0.25], ["Bi", "2f", 0.5, 0.7309, 0.25], ["O", "4g", 0.2423, 0.0505, 0.5581], ["O", "4g", 0.2464, 0.4541, -0.0332]], "relaxed_in": "r²SCAN", "starting_structure": "a calculated one, made by putting other elements into a structure from the Materials Project or the Crystallography Open Database and relaxing it with the learned potential PET-OMat"}, "ground_state": {"method": "r²SCAN", "program": "dft", "energy_above_hull_meV_per_atom": 0, "magnetic_order": "none"}, "notes_on_the_results": {"notes": ["The gap of these bands, 0.97 eV, is well under HSE06's with spin–orbit coupling, 2.05, so a light band's mass is probably too light.", "The remaining notes are on the crystal's structure and ground state.", "At its size, the gap in r²SCAN is typically 20 to 40% too narrow, by our tests, and can be under half the real one."], "on_the_method": {"known_error": "These bands' gap is far from HSE06's, which our tests don't cover, and a light band's mass can then be off by a factor of two or more."}}, "run_times": {"this_property": ["r²SCAN single point with band energies, 5 runs (12 atoms, 150 k-points): from 9 s (bands at 109 k-points) to 16 s (bands at 259 k-points) on 16 vCPUs (AMD EPYC), summing to 69 s.", "BoltzTraP2, band interpolation and Boltzmann transport (12 atoms, 7 bands, 627 irreducible k-points): 9 s on 4 vCPUs (AMD EPYC).", "Together these used 19 vCPU-minutes."]}}